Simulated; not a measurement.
{"formula": "C8H12Cl2N2O2", "space_group": "P-1", "property": "effective masses", "method": {"name": "r²SCAN+rVV10 without spin–orbit coupling or phonons, as the bare bands' conductivity masses, averaged over each edge's carriers at 300 K", "program": "The DFT code and BoltzTraP2 26.3.1"}, "notes": ["A carrier's mass is the harmonic mean over directions.", "The distance to the next band is the least at one k-point, among the states within 0.1 eV of the edge.", "Values are capped at 50 mₑ. A heavier mass is only rough, and the interpolation's noise can make it far too light.", "Coordinates of k are in the reciprocal axes of the conventional cell.", "The remaining notes are on the crystal's structure and ground state.", "In a crystal of molecules, the gap in r²SCAN+rVV10 was typically 35 to 45% narrower than by G₀W₀ in our tests."], "values": {"electron_mass_mₑ": 6.0, "electron_masses_by_direction_mₑ": {"at 6° from a": 2.7, "at 8° from the normal to the ab plane": 12, "at 8° from b": 19}, "electron_density_of_states_mass_mₑ": 6.7, "effective_density_of_conduction_states_at_300_K_per_cm3": 4.3e+20, "conduction_bottom_at": "zone-boundary point k = (0, 0, 0.5)", "distance_to_the_next_conduction_band_eV": 0.05, "hole_mass_mₑ": 6.6, "hole_masses_by_direction_mₑ": {"along a": 2.2, "at 10° from [01−1]": "over 50", "at 12° from [011]": "over 50"}, "hole_density_of_states_mass_mₑ": 9.6, "effective_density_of_valence_states_at_300_K_per_cm3": 7.4e+20, "valence_top_at": "Γ", "distance_to_the_next_valence_band_eV": 0.17}, "structure": {"cell": {"a": 6.326, "b": 9.071, "c": 9.323, "alpha": 68.96, "beta": 87.85, "gamma": 81.79}, "sites": [["C", "2i", 0.0351, 0.4789, 0.3557], ["C", "2i", 0.0715, 0.077, 0.2487], ["C", "2i", 0.1082, 0.8504, 0.9987], ["C", "2i", 0.1316, 0.3541, 0.5051], ["C", "2i", 0.2175, 0.9586, 0.0553], ["C", "2i", 0.2529, 0.9811, 0.3584], ["C", "2i", 0.3572, 0.4232, 0.671], ["C", "2i", 0.3789, 0.5132, 0.7773], ["H", "2i", 0.006, 0.4214, 0.2758], ["H", "2i", 0.0244, 0.2642, 0.5539], ["H", "2i", 0.0348, 0.7648, 0.0955], ["H", "2i", 0.1501, 0.5627, 0.3062], ["H", "2i", 0.2228, 0.7849, 0.9456], ["H", "2i", 0.2158, 0.9881, 0.4705], ["H", "2i", 0.286, 0.2954, 0.4846], ["H", "2i", 0.301, 0.0381, 0.9599], ["H", "2i", 0.2904, 0.8572, 0.3677], ["H", "2i", 0.2901, 0.6327, 0.741], ["H", "2i", 0.3339, 0.8859, 0.1445], ["H", "2i", 0.4527, 0.4831, 0.2085], ["O", "2i", 0.0604, 0.8302, 0.7131], ["O", "2i", 0.4824, 0.6547, 0.359], ["N", "2i", 0.0591, 0.0559, 0.1133], ["N", "2i", 0.1609, 0.4311, 0.6144], ["Cl", "2i", 0.2858, 0.4036, 0.9655], ["Cl", "2i", 0.4942, 0.0685, 0.2971]], "relaxed_in": "r²SCAN+rVV10", "starting_structure": "a measured one from the Crystallography Open Database"}, "ground_state": {"method": "r²SCAN+rVV10", "program": "dft", "energy_above_hull_meV_per_atom": 273, "magnetic_order": "none"}, "notes_on_the_results": {"notes": ["The valence band comes within 0.02 eV of its top at the zone-boundary point k = (0, 0, 0.5) too.", "Holes, whose edge lies at Γ: 2.23 mₑ along a, 330 at 10° from [01−1] and 1000 at 12° from [011], with a harmonic mean of 6.62. Their band comes within 0.02 eV of that edge at the zone-boundary point k = (0, 0, 0.5), where the gap counts as direct. Their density-of-states mass, with all bands and valleys, is 9.58 mₑ. At the edge's own wavevector, the next band lies 0.38 eV lower. Among the states within 0.1 eV of the edge, that vertical distance falls to about 0.17 eV.", "The remaining notes are on the crystal's structure and ground state.", "Its volume ends 9% smaller than in the measured structure from which it began. The calculation leaves out thermal and zero-point expansion."], "on_the_method": {"known_error": "We have no test on crystals of molecules or on bands as narrow as its electrons' and holes', whose masses depend strongly on the functional, and whose real carriers often hop as small polarons."}}, "run_times": {"this_property": ["r²SCAN+rVV10 single point with band energies, 6 runs (52 atoms, 24 k-points): from 5 s (bands at 2 k-points) to 91 s (bands at 320 k-points) on 16 vCPUs, summing to 2.9 min.", "BoltzTraP2, band interpolation and Boltzmann transport (52 atoms, 8 bands, 390 irreducible k-points): 4 s on 4 vCPUs (Intel Xeon).", "Together these used 47 vCPU-minutes."]}}